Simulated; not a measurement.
{"formula": "CH3O3", "space_group": "P2_1/c", "property": "orbital make-up of the electronic states", "method": {"name": "r²SCAN+rVV10, with Löwdin's projections of the states", "program": "our DFT code", "known_error": "In our tests on 61 crystals, our DFT code and VASP agreed within 0.05 eV on a centre and 1 point on a share nine times in ten, but another choice of orbitals often changes a share by 10 to 60% of itself, and typically moves a centre by 0.1 eV, or by 0.3 for an early metal's d and 0.7 for a metal's p."}, "notes": ["Our DFT code projects the states on free atoms' orbitals, made orthogonal by Löwdin's method, and our own script averages over energy, so counts and shares are approximate.", "A shell's centre is the mean energy of the middle 80% of its filled states, over all its element's atoms, and its marks are the means around their 10% and 90% points. Its count includes its share of the bonds, so a formally empty shell has one too.", "Energies are from the valence-band top, and states are counted down to −12 eV. A shell may have gaps between its marks, so its centre is a mean and needn't be a level. Weight in a distant band can pull a mark far out, and the centre too.", "The shares of the highest filled and the lowest empty state are means over any states that are degenerate with them. Those within 0.3 eV can differ, since a flatter band nearby can outweigh that state.", "The rest of the states lies in shells that aren't named, such as most elements' outer s, or in no orbital, as between the atoms.", "The remaining notes are on the crystal's structure and ground state.", "In a crystal of molecules, the gap in r²SCAN+rVV10 was typically 35 to 45% narrower than by G₀W₀ in our tests."], "caution": "Some of these results are doubtful; see the notes after them.", "structure": {"cell": {"a": 6.061, "b": 3.359, "c": 11.635, "beta": 104.27}, "sites": [["C", "4e", 0.0977, 0.0616, 0.053], ["H", "4e", 0.2056, 0.0322, 0.2277], ["H", "4e", 0.3104, 0.207, 0.391], ["H", "4e", 0.4971, 0.5359, 0.8508], ["O", "4e", 0.0673, 0.5532, 0.653], ["O", "4e", 0.2601, 0.2527, 0.0363], ["O", "4e", 0.3729, 0.1528, 0.3225]], "relaxed_in": "r²SCAN+rVV10", "starting_structure": "a measured one from the Crystallography Open Database"}, "values": {"filled_shells": {"C 2p": {"electrons_per_atom": 1.9, "centre_eV": -6.31, "lower_mark_eV": -11.4, "upper_mark_eV": -3.0}, "H 1s": {"electrons_per_atom": 0.4, "centre_eV": -7.08, "lower_mark_eV": -9.5, "upper_mark_eV": -4.0}, "O 2p": {"electrons_per_atom": 4.8, "centre_eV": -3.57, "lower_mark_eV": -7.7, "upper_mark_eV": -0.8}}, "shares_within_0.3_eV_of_the_valence_band_top_percent": {"O 2p": 90, "C 2p": 5, "H 1s": 1, "the rest": 4}, "shares_within_0.3_eV_of_the_conduction_band_bottom_percent": {"C 2p": 50, "O 2p": 47, "the rest": 3}, "shares_of_the_highest_filled_state_percent": {"O 2p": 88, "C 2p": 6, "H 1s": 1, "the rest": 5}, "shares_of_the_lowest_empty_state_percent": {"C 2p": 51, "O 2p": 46, "H 1s": 1, "the rest": 3}}, "ground_state": {"method": "r²SCAN+rVV10", "program": "our DFT code", "energy_above_hull_meV_per_atom": 44, "magnetic_order": "none"}, "notes_on_the_results": {"notes": ["What a shell has below the lowest energy that is counted, as in the 2s bands of N, O and F, is left out, so its count can be short. That limit may run through a band here, so the marks and centres of C 2p may depend on it.", "The remaining notes are on the crystal's structure and ground state.", "Its volume ends 7% smaller than in the measured structure from which it began. The calculation leaves out thermal and zero-point expansion."]}, "run_times": {"this_property": ["Our DFT code, r²SCAN+rVV10 single point with density of states (28 atoms, 120 k-points, 850-point k-mesh for the density of states): 23 s on 16 vCPUs (Intel Xeon)."]}}